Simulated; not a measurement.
{"formula": "SrPtBi2", "space_group": "Cmcm", "property": "orbital make-up of the electronic states", "method": {"name": "r²SCAN+rVV10, with Löwdin's projections of the states", "program": "our DFT code", "known_error": "In our tests on 61 crystals, our DFT code and VASP agreed within 0.05 eV on a centre and 1 point on a share nine times in ten, but another choice of orbitals often changes a share by 10 to 60% of itself, and typically moves a centre by 0.1 eV, or by 0.3 for an early metal's d and 0.7 for a metal's p."}, "notes": ["Our DFT code projects the states on free atoms' orbitals, made orthogonal by Löwdin's method, and our own script averages over energy, so counts and shares are approximate.", "A shell's centre is the mean energy of the middle 80% of its filled states, over all its element's atoms, and its marks are the means around their 10% and 90% points. Its count includes its share of the bonds, so a formally empty shell has one too.", "Energies are from the Fermi level, and states are counted down to −12 eV, or −17 for Bi 6s and Bi 6p. A shell may have gaps between its marks, so its centre is a mean and needn't be a level. Weight in a distant band can pull a mark far out, and the centre too.", "Densities of states are of both spins, and are converged to about 5%, except beside narrow peaks and in dips. Those at the Fermi level are averaged over about 0.1 eV, so beside a steep edge they take in its tail.", "The rest of the states lies in shells that aren't named, such as most elements' outer s, or in no orbital, as between the atoms. Most metals' empty p shells aren't projected on, so their neighbours' counts and shares take in part of that weight.", "The empty d shell of Sr is projected on for the shares, and not for the counts.", "The d shell of Sr is wide enough to take in part of the neighbours' states, so its weight at the Fermi level can be too high.", "These states are calculated without spin–orbit coupling, which would split Bi 6p and Pt 5d."], "values": {"filled_shells": {"Pt 5d": {"electrons_per_atom": 9.1, "centre_eV": -3.46, "lower_mark_eV": -4.8, "upper_mark_eV": -1.7}, "Bi 6s": {"electrons_per_atom": 1.8, "centre_eV": -11.32, "lower_mark_eV": -12.7, "upper_mark_eV": -5.6}, "Bi 6p": {"electrons_per_atom": 3.7, "centre_eV": -3.17, "lower_mark_eV": -5.9, "upper_mark_eV": -0.8}}, "states_at_the_fermi_level_per_eV_per_atom": 0.32, "mean_states_per_eV_per_atom_in_ranges_from_the_fermi_level": {"−1.5 to 0 eV": 0.48, "−0.3 to 0 eV": 0.34, "0 to 0.3 eV": 0.36, "0 to 1.5 eV": 0.42}, "shares_at_the_fermi_level_percent": {"Bi 6p": 52, "Pt 5d": 18, "Sr 4d": 15, "Bi 6s": 5, "the rest": 9}, "states_at_the_fermi_level_per_eV_per_atom_of_its_element": {"Sr 4d": 0.2, "Pt 5d": 0.24, "Bi 6s": 0.035, "Bi 6p": 0.33}}, "structure": {"cell": {"a": 4.789, "b": 18.854, "c": 5.193}, "sites": [["Sr", "4c", 0, 0.1074, 0.25], ["Pt", "4c", 0, 0.3153, 0.25], ["Bi", "4c", 0, 0.4579, 0.25], ["Bi", "4c", 0, 0.7441, 0.25]], "relaxed_in": "r²SCAN+rVV10", "starting_structure": "a calculated one from the Alexandria database"}, "ground_state": {"method": "r²SCAN+rVV10", "program": "our DFT code", "energy_above_hull_meV_per_atom": 65, "magnetic_order": "none"}, "notes_on_the_results": {"notes": ["Within 1.5 eV of the Fermi level the density of states, per eV and atom and averaged over about 0.1 eV, is highest (0.70) at −1.30 eV. Within 1.5 eV of the Fermi level it is lowest (0.29) at the upper end of that range.", "The remaining notes are on the crystal's structure and ground state.", "Another structure of this formula, one from OQMD in space group Pnma, lies 53 meV per atom below the crystal."]}, "run_times": {"this_property": ["Our DFT code, r²SCAN+rVV10 single point with density of states, 2 runs (8 atoms, 448 k-points, 2,548-point k-mesh for the density of states): 21 to 84 s each on 16 vCPUs.", "Of these, the runs added for the analysis of the shells (methods run: r²SCAN+rVV10) used 5.6 vCPU-minutes.", "Of these, the runs added for the analysis of the Fermi level (methods run: r²SCAN+rVV10) used 22 vCPU-minutes.", "A calculation may also rest on runs that weren't added for it."]}}